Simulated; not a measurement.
{"formula": "Ti3Nb3Sb2", "space_group": "R32", "property": "relaxed structure and formation energy", "method": {"name": "r²SCAN", "program": "dft", "known_error": "On compounds other than oxides and halides in our tests, it missed measured formation enthalpies by 0.06 eV per atom and volumes by 1.6% on average. Its competing phases and elements may have used any of our builds. Put on one zero, their energies agreed within 0.13 meV per atom in nine of ten, but about one magnetic run in fifty ended in another state."}, "notes": ["A learned potential took the relaxation's first steps, and DFT finished it. No distortion of lower symmetry was looked for, except any that an order of spins or orbitals brings, so the crystal may be unstable against one.", "The values with spin–orbit coupling rest on a further run, with no atom moved. All the others leave it out.", "The hull is built from a list of measured and predicted phases of these elements, in the same method. Most of those were relaxed by a learned potential and then loosely by DFT, which in a few left the potential's cell as it was.", "In our tests the cohesive energies of 22 transition metals missed by 0.4 eV per atom on average, and a compound carries its elements' errors in proportion.", "The states at the Fermi level are averaged over about 0.1 eV.", "The formation energy is relative to ω-Ti (lower in r²SCAN than its usual form), bcc Nb and rhombohedral Sb.", "Our list of phases has no other structure of this formula, so none was compared."], "structure": {"cell": {"a": 7.434, "c": 9.021}, "sites": [["Ti", "9d", 0.7401, 0, 0], ["Nb", "9e", 0.2463, 0, 0.5], ["Sb", "6c", 0, 0, 0.2431]], "relaxed_in": "r²SCAN", "before_relaxation": {"source": "a calculated one from the Open Quantum Materials Database", "space_group": "R32", "cell": {"a": 7.458, "c": 9.037}, "sites": [["Ti", "9d", 0.7399, 0, 0], ["Nb", "9e", 0.2463, 0, 0.5], ["Sb", "6c", 0, 0, 0.2425]]}}, "values": {"formation_energy_eV_per_atom": -0.399, "energy_above_hull_meV_per_atom": 5, "cohesive_energy_eV_per_atom": 5.2, "band_gap_eV": 0.0, "states_at_fermi_level_per_eV_per_atom": 1.17, "unenhanced_sommerfeld_coefficient_mJ_per_K2_per_mol_of_atoms": 2.75, "density_g_per_cm3": 7.68, "volume_Å3_per_atom": 17.99, "magnetic_order": "none", "formation_energy_with_spin_orbit_eV_per_atom": -0.398, "band_gap_with_spin_orbit_eV": 0.0, "states_at_fermi_level_with_spin_orbit_per_eV_per_atom": 1.17, "dimensions_of_bonding": 3, "is_polar": false, "nearest_neighbours_Å": {"Ti–Nb": 2.62, "Ti–Sb": 2.91}, "neighbours": {"Ti": "6 Nb (2 at 2.62, 2 at 3.14 and 2 at 3.26 Å), 4 Sb (2 at 2.91 and 2 at 2.92 Å) and 4 Ti (2 at 3.15 and 2 at 3.35 Å)", "Nb": "6 Ti (2 at 2.62, 2 at 3.14 and 2 at 3.26 Å, the nearest two 178° apart), 4 Sb (2 at 2.94 and 2 at 2.95 Å) and 4 Nb (2 at 3.17 and 2 at 3.21 Å)", "Sb": "6 Ti (3 at 2.91 and 3 at 2.92 Å) and 6 Nb (3 at 2.94 and 3 at 2.95 Å) [icosahedron]"}, "lowest_mixture_of_other_formulas": [{"formula": "Nb3Sb", "space_group": "Pm-3n", "share_of_atoms": 0.5, "formation_energy_eV_per_atom": -0.364, "structure_is_from": "the Materials Project"}, {"formula": "Ti3Sb", "space_group": "Pm-3n", "share_of_atoms": 0.5, "formation_energy_eV_per_atom": -0.444, "structure_is_from": "the Materials Project"}], "energy_above_that_mixture_meV_per_atom": 5}, "notes_on_the_results": {"notes": ["The relaxed crystal is itself among the listed phases, one from OQMD.", "No lower state came from starting with parallel or opposed spins. The first, coarse run had moments, which died in the relaxation."]}, "run_times": {"relaxation_and_ground_state": ["The learned potential PET-MAD, first guess at the structure, which DFT may not use (8 atoms): 16 s on 4 vCPUs (AMD EPYC).", "r²SCAN single point, 8 runs (8 atoms): from 14 s (500 k-points, light settings) to 38 s (500 k-points, spin-polarised, light settings) on 4 vCPUs (AMD EPYC), summing to 3.3 min.", "r²SCAN single point, 10 runs (spin-polarised, light settings): from 18 s (16 atoms, 6×6×6 k-mesh) to 53 s (16 atoms, 216 k-points) on 16 vCPUs (AMD EPYC), summing to 5.4 min.", "r²SCAN relaxation, 2 runs (8 atoms, 256 k-points, spin-polarised): 18 s (5 steps) and 20 s (6 steps) on 16 vCPUs (AMD EPYC).", "r²SCAN single point with band energies (8 atoms, 500 k-points, bands at 182 k-points): 13 s on 16 vCPUs (AMD EPYC).", "r²SCAN single point with density of states (8 atoms, 128 k-points, 1,024-point k-mesh for the density of states): 22 s on 4 vCPUs (AMD EPYC).", "r²SCAN+SOC single point with density of states (8 atoms, 128 k-points, 1,024-point k-mesh for the density of states): 22 s on 16 vCPUs (AMD EPYC).", "Together these used 2.0 vCPU-hours."]}}